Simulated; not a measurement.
{"formula": "AgAlGe2O6", "space_group": "C2/c", "property": "point defect", "of": {"defect": "Mn on Al's site"}, "method": {"name": "HSE06 supercell at one k-point, with the atoms held where r²SCAN left them after a search in PBEsol, and corrected for its size", "program": "VASP 6.6.1, with our DFT code for the band gap and the permittivities, and pydefect 0.10.1 for the correction", "known_error": "Twelve levels of V to Ni in five semiconductors, none an oxide or halide, lay 0.2 eV too near the valence band on average and up to 0.75."}, "notes": ["Charges from +4 to −2 were calculated, in a supercell of 80 atoms whose images lie 10.2 Å apart. There, at one mean-value k-point, away from Γ, VASP relaxed 41 defect structures with PBEsol, and then, with r²SCAN, the best at each charge that the defect held. A relaxation stops, often at its first step in the second functional, once it is predicted to gain under 4 meV more in the first or 8 meV in the second, and that gain is counted. One that runs out of steps may have up to 50 meV left. The size correction (after Kumagai and Oba) uses a static permittivity of 6.1 to 8.9 by axis.", "Only the nearest neighbours are listed, so longer bonds may be left out.", "The remaining notes are on the crystal's structure and ground state.", "r²SCAN puts Cu's and Ag's filled d levels too high, so such a compound's gap is typically 0.8 to 1.5 eV too narrow, and can close."], "caution": "Some of these results are doubtful; see the notes after them.", "structure": {"cell": {"a": 9.997, "b": 10.932, "c": 5.432, "beta": 112.04}, "sites": [["Ag", "4e", 0, 0.0978, 0.25], ["Al", "4e", 0, 0.7855, 0.25], ["Ge", "8f", 0.1907, 0.417, 0.1875], ["O", "8f", 0.0928, 0.2894, 0.045], ["O", "8f", 0.1233, 0.1125, 0.6932], ["O", "8f", 0.1537, 0.4577, 0.4688]], "relaxed_in": "r²SCAN", "starting_structure": "a calculated one from the Alexandria database"}, "values": {"host_band_gap_eV": 3.24, "stable_charges": [1, 0, -1], "further_charges_may_be_stable": true, "transition_levels": [{"charges": "+1/0", "above_valence_band_eV": 0.05, "below_conduction_band_eV": 3.19}, {"charges": "0/-1", "above_valence_band_eV": 1.68, "below_conduction_band_eV": 1.56}]}, "ground_state": {"method": "r²SCAN", "program": "our DFT code", "energy_above_hull_meV_per_atom": 75, "magnetic_order": "none"}, "notes_on_the_results": {"notes": ["VASP then ran HSE06 on six of the defect's structures and on the perfect cell, with the atoms held. Those are the states that were stable in r²SCAN or might become so, with any other spin that lay lowest in PBEsol but that neither of the two could hold, and the hybrid hasn't tested any other charge. The valence-band top is the perfect cell's highest level, moved by r²SCAN's step from its k-point to the true top, and the gap of 3.2 eV is HSE06's by our DFT code.", "As the Fermi level rises through the gap, the defect's charge goes from +1 to 0, then −1. (+1/0) lies 0.05 eV above the valence-band top and 3.19 eV below the conduction-band bottom. (0/−1) lies 1.68 eV above the valence-band top and 1.56 eV below the conduction-band bottom.", "Counting from the valence-band top, the study from r²SCAN's energies, in the same gap, has (+1/0) at 0.72 eV; (0/−1) at 1.97 eV.", "At a charge of +1, with three unpaired electrons and 93% of the atoms' spin on one Mn, it has 4 O at 1.76 to 1.82 Å, where Al had 4 O at 1.73 to 1.77 Å. At a charge of 0, with four unpaired electrons and 95% of the atoms' spin on one Mn, it has 4 O at 1.81 to 1.92 Å, where Al had 4 O at 1.73 to 1.77 Å. At a charge of −1, with five unpaired electrons and 96% of the atoms' spin on one Mn, it has 4 O at 1.94 to 2.06 Å, where Al had 4 O at 1.73 to 1.77 Å.", "In HSE06 some of the charge is in a band at a charge of −2, so that state is left out.", "At a charge of +4 and +2 the run of a structure that isn't among the stable ones in r²SCAN didn't finish soundly, and is left out.", "At a charge of +1, HSE06 leaves a force of 0.8 eV/Å, net of any in the perfect cell, on an atom, so that state might gain up to some tenths of an eV by relaxing.", "Where Mn has a partly filled d or f shell, its levels are less sure, since its structures and spins come from semilocal functionals, and a hybrid too can misplace such a shell. At a charge of +4 a state with four unpaired electrons lay lowest in PBEsol, but had some of its charge in a band. So the one that was kept, with no unpaired electrons, may be an excited state, and that charge more stable than it seems. At a charge of +2 a state with four unpaired electrons lay lowest in PBEsol, but had some of its charge in a band. So the one that was kept, with no unpaired electrons, may be an excited state, and that charge more stable than it seems.", "The level (+1/0) lies so near the valence-band top that the charge +1 may not be stable. In the study in r²SCAN, the last hole at a charge of +1 is bound hardly more deeply, if at all, than one that traps itself in the perfect crystal, which gains 0.72 eV with its self-interaction avoided. So it may belong or pass to the host, and that charge may not be stable. HSE06 often makes so wide a gap too narrow, by a few tenths of an eV or, in the widest, by over 2 eV, so levels may lie further from one edge or both than is given, and one just inside the true gap may be missed."]}, "run_times": {"this_property": ["Our DFT code, r²SCAN single point (20 atoms, 36 k-points): 11 s on 4 vCPUs (AMD EPYC).", "Our DFT code, HSE06 single point with band energies (20 atoms, 36 k-points, bands at 1 k-point): 84 s on 16 vCPUs (AMD EPYC).", "Our DFT code, r²SCAN single point with band energies (20 atoms, 75 k-points, bands at 4 k-points): 15 s on 4 vCPUs (AMD EPYC).", "Our DFT code, r²SCAN DFPT Γ-point phonons, permittivity and Born charges with their ground state (20 atoms, 60 k-points, further k-points of its own for the field's response): 91 s on 16 vCPUs (AMD EPYC).", "pydefect, finite-size charge corrections, 46 runs: 2 to 3 s each on 4 vCPUs, summing to 2.0 min.", "Its runs, timed or not, include those on the perfect crystal, and the semilocal search for the defect's structures."]}}